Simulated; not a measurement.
{"series": "decomposition of an adsorbed fragment, as the reaction changes (crystal: Si; face: (001)-2×1 with rebonded SB steps; cover of the other sites: none; site: two neighbouring rebonded atoms at a step's foot; other atom's group: H)", "what_changes": "the reaction", "about": "These values are gathered from the members' own records, and the series may have further members that aren't given here. A pair of members is compared in the methods that have both. The methods disagree on it if two put it in opposite orders, each by more than any stated margin, and it's otherwise too close to tell if one is within that margin. Signs are counted likewise. A percentage is null where the mean size is within the margin. Agreement between methods doesn't show that they're right.", "quantities": [{"quantity": "the barrier from the lowest earlier minimum on the surface to the saddle, in eV", "methods_and_checks": ["Plane-wave PAW DFT on slabs in the DFT code, with no zero-point terms. A learned potential proposed the structures, r²SCAN+rVV10 converged them, and any other method is a single point on those. This sort of step missed our check against measurements. Against a barrier that we estimated from the measured lifetime of SiH₃ on Si(001) and an assumed prefactor, with zero-point terms added and the lowest of our mechanisms, r²SCAN+rVV10 was 0.34 eV too low (36% of its size). On the same structures the error was 0.34 eV (37%) in HSE06-D3(BJ), 0.53 eV (56%) in rev-vdW-DF2, 0.40 eV (43%) in RPBE. RPBE has no dispersion term, so can put a state that dispersion binds, as it does a large adsorbed molecule, far too high. The methods' agreement is therefore also counted without it."], "members": [{"member": "AsH₂* → AsH* + H*, at two neighbouring rebonded atoms at a step's foot (Si–AsH₂ and Si–H)", "note": "Its own record lists a doubt. In one of its states a bare dimer is flat, and the methods disagree on what that costs. The program warned of one of its states in rev-vdW-DF2 and RPBE.", "r²SCAN+rVV10": 0.78, "HSE06-D3(BJ)": 0.93, "rev-vdW-DF2": 0.81, "RPBE": 0.94}, {"member": "BH₂* → BH* + H*, at two neighbouring rebonded atoms at a step's foot (Si–BH₂ and Si–H)", "note": "Its value was withheld."}, {"member": "GeH₃* → GeH₂* + H*, at two neighbouring rebonded atoms at a step's foot (Si–GeH₃ and Si–H)", "note": "Its own record lists a doubt. In one of its states a bare dimer is flat, and the methods disagree on what that costs. The program warned of one of its states in rev-vdW-DF2 and RPBE.", "r²SCAN+rVV10": 0.57, "HSE06-D3(BJ)": 0.66, "rev-vdW-DF2": 0.53, "RPBE": 0.58}, {"member": "Ge₂H₅* → GeH₂* + GeH₃*, at two neighbouring rebonded atoms at a step's foot (Si–Ge₂H₅ and Si–H)", "note": "Its value was withheld."}, {"member": "PH₂* → PH* + H*, at two neighbouring rebonded atoms at a step's foot (Si–PH₂ and Si–H)", "note": "Its own record lists a doubt. In one of its states a bare dimer is flat, and the methods disagree on what that costs.", "r²SCAN+rVV10": 1.16, "HSE06-D3(BJ)": 1.33, "rev-vdW-DF2": 1.09, "RPBE": 1.22}, {"member": "SiH₂CH₃* → SiH(CH₃)* + H*, at two neighbouring rebonded atoms at a step's foot (Si–SiH₂CH₃ and Si–H)", "note": "No path was found."}, {"member": "SiH₂CH₃* → SiH₂* + CH₃*, at two neighbouring rebonded atoms at a step's foot (Si–SiH₂CH₃ and Si–H)", "note": "Its own record lists a doubt. In one of its states a bare dimer is flat, and the methods disagree on what that costs.", "r²SCAN+rVV10": 1.33, "HSE06-D3(BJ)": 1.3, "rev-vdW-DF2": 1.05, "RPBE": 1.19}, {"member": "SiH₃* → SiH₂* + H*, at two neighbouring rebonded atoms at a step's foot (Si–SiH₃ and Si–H)", "note": "Its own record lists a doubt. In one of its states a bare dimer is flat, and the methods disagree on what that costs.", "r²SCAN+rVV10": 0.78, "HSE06-D3(BJ)": 0.86, "rev-vdW-DF2": 0.8, "RPBE": 0.84}], "agreement": {"margin": 0.03, "all methods but RPBE": {"on_each_member's_sign": {"agree": 5, "disagree": 0}, "on_each_pair's_order": {"agree": 8, "disagree": 1, "too_close_to_tell": 1}}, "all methods": {"on_each_member's_sign": {"agree": 5, "disagree": 0}, "on_each_pair's_order": {"agree": 8, "disagree": 1, "too_close_to_tell": 1}}, "HSE06-D3(BJ) against r²SCAN+rVV10": {"on_each_member's_sign": {"agree": 5, "disagree": 0}, "on_each_pair's_order": {"agree": 8, "disagree": 0, "too_close_to_tell": 2}, "mean_difference": 0.092, "mean_absolute_difference_as_percent_of_the_mean_size": 11.3, "mean_absolute_difference_in_changes_between_members_as_percent_of_their_mean_size": 24.7}, "rev-vdW-DF2 against r²SCAN+rVV10": {"on_each_member's_sign": {"agree": 5, "disagree": 0}, "on_each_pair's_order": {"agree": 8, "disagree": 1, "too_close_to_tell": 1}, "mean_difference": -0.068, "mean_absolute_difference_as_percent_of_the_mean_size": 9.5, "mean_absolute_difference_in_changes_between_members_as_percent_of_their_mean_size": 37.4}, "RPBE against r²SCAN+rVV10": {"on_each_member's_sign": {"agree": 5, "disagree": 0}, "on_each_pair's_order": {"agree": 8, "disagree": 0, "too_close_to_tell": 2}, "mean_difference": 0.03, "mean_absolute_difference_as_percent_of_the_mean_size": 9.3, "mean_absolute_difference_in_changes_between_members_as_percent_of_their_mean_size": 34.2}}}, {"quantity": "the largest rise on the whole way from the reactants to the products, any desorption included, in eV", "methods_and_checks": ["Plane-wave PAW DFT on slabs in the DFT code, with no zero-point terms. A learned potential proposed the structures, r²SCAN+rVV10 converged them, and any other method is a single point on those. This sort of step missed our check against measurements. Against a barrier that we estimated from the measured lifetime of SiH₃ on Si(001) and an assumed prefactor, with zero-point terms added and the lowest of our mechanisms, r²SCAN+rVV10 was 0.34 eV too low (36% of its size). On the same structures the error was 0.34 eV (37%) in HSE06-D3(BJ), 0.53 eV (56%) in rev-vdW-DF2, 0.40 eV (43%) in RPBE. RPBE has no dispersion term, so can put a state that dispersion binds, as it does a large adsorbed molecule, far too high. The methods' agreement is therefore also counted without it."], "members": [{"member": "AsH₂* → AsH* + H*, at two neighbouring rebonded atoms at a step's foot (Si–AsH₂ and Si–H)", "note": "Its own record lists a doubt. In one of its states a bare dimer is flat, and the methods disagree on what that costs. The program warned of one of its states in rev-vdW-DF2 and RPBE.", "r²SCAN+rVV10": 0.78, "HSE06-D3(BJ)": 0.93, "rev-vdW-DF2": 0.81, "RPBE": 0.94}, {"member": "BH₂* → BH* + H*, at two neighbouring rebonded atoms at a step's foot (Si–BH₂ and Si–H)", "note": "Its value was withheld."}, {"member": "GeH₃* → GeH₂* + H*, at two neighbouring rebonded atoms at a step's foot (Si–GeH₃ and Si–H)", "note": "Its own record lists a doubt. In one of its states a bare dimer is flat, and the methods disagree on what that costs. The program warned of one of its states in rev-vdW-DF2 and RPBE.", "r²SCAN+rVV10": 0.57, "HSE06-D3(BJ)": 0.66, "rev-vdW-DF2": 0.53, "RPBE": 0.58}, {"member": "Ge₂H₅* → GeH₂* + GeH₃*, at two neighbouring rebonded atoms at a step's foot (Si–Ge₂H₅ and Si–H)", "note": "Its value was withheld."}, {"member": "PH₂* → PH* + H*, at two neighbouring rebonded atoms at a step's foot (Si–PH₂ and Si–H)", "note": "Its own record lists a doubt. In one of its states a bare dimer is flat, and the methods disagree on what that costs.", "r²SCAN+rVV10": 1.16, "HSE06-D3(BJ)": 1.33, "rev-vdW-DF2": 1.09, "RPBE": 1.22}, {"member": "SiH₂CH₃* → SiH(CH₃)* + H*, at two neighbouring rebonded atoms at a step's foot (Si–SiH₂CH₃ and Si–H)", "note": "No path was found."}, {"member": "SiH₂CH₃* → SiH₂* + CH₃*, at two neighbouring rebonded atoms at a step's foot (Si–SiH₂CH₃ and Si–H)", "note": "Its own record lists a doubt. In one of its states a bare dimer is flat, and the methods disagree on what that costs.", "r²SCAN+rVV10": 1.33, "HSE06-D3(BJ)": 1.3, "rev-vdW-DF2": 1.05, "RPBE": 1.19}, {"member": "SiH₃* → SiH₂* + H*, at two neighbouring rebonded atoms at a step's foot (Si–SiH₃ and Si–H)", "note": "Its own record lists a doubt. In one of its states a bare dimer is flat, and the methods disagree on what that costs.", "r²SCAN+rVV10": 0.78, "HSE06-D3(BJ)": 0.86, "rev-vdW-DF2": 0.8, "RPBE": 0.84}], "agreement": {"margin": 0.03, "all methods but RPBE": {"on_each_member's_sign": {"agree": 5, "disagree": 0}, "on_each_pair's_order": {"agree": 8, "disagree": 1, "too_close_to_tell": 1}}, "all methods": {"on_each_member's_sign": {"agree": 5, "disagree": 0}, "on_each_pair's_order": {"agree": 8, "disagree": 1, "too_close_to_tell": 1}}, "HSE06-D3(BJ) against r²SCAN+rVV10": {"on_each_member's_sign": {"agree": 5, "disagree": 0}, "on_each_pair's_order": {"agree": 8, "disagree": 0, "too_close_to_tell": 2}, "mean_difference": 0.092, "mean_absolute_difference_as_percent_of_the_mean_size": 11.3, "mean_absolute_difference_in_changes_between_members_as_percent_of_their_mean_size": 24.7}, "rev-vdW-DF2 against r²SCAN+rVV10": {"on_each_member's_sign": {"agree": 5, "disagree": 0}, "on_each_pair's_order": {"agree": 8, "disagree": 1, "too_close_to_tell": 1}, "mean_difference": -0.068, "mean_absolute_difference_as_percent_of_the_mean_size": 9.5, "mean_absolute_difference_in_changes_between_members_as_percent_of_their_mean_size": 37.4}, "RPBE against r²SCAN+rVV10": {"on_each_member's_sign": {"agree": 5, "disagree": 0}, "on_each_pair's_order": {"agree": 8, "disagree": 0, "too_close_to_tell": 2}, "mean_difference": 0.03, "mean_absolute_difference_as_percent_of_the_mean_size": 9.3, "mean_absolute_difference_in_changes_between_members_as_percent_of_their_mean_size": 34.2}}}, {"quantity": "the reaction energy, in eV", "methods_and_checks": ["Plane-wave PAW DFT on slabs in the DFT code, with no zero-point terms. A learned potential proposed the structures, r²SCAN+rVV10 converged them, and any other method is a single point on those. This sort of step missed our check against measurements. Against a barrier that we estimated from the measured lifetime of SiH₃ on Si(001) and an assumed prefactor, with zero-point terms added and the lowest of our mechanisms, r²SCAN+rVV10 was 0.34 eV too low (36% of its size). On the same structures the error was 0.34 eV (37%) in HSE06-D3(BJ), 0.53 eV (56%) in rev-vdW-DF2, 0.40 eV (43%) in RPBE. RPBE has no dispersion term, so can put a state that dispersion binds, as it does a large adsorbed molecule, far too high. The methods' agreement is therefore also counted without it."], "members": [{"member": "AsH₂* → AsH* + H*, at two neighbouring rebonded atoms at a step's foot (Si–AsH₂ and Si–H)", "note": "Its value was withheld."}, {"member": "BH₂* → BH* + H*, at two neighbouring rebonded atoms at a step's foot (Si–BH₂ and Si–H)", "note": "Its value was withheld."}, {"member": "GeH₃* → GeH₂* + H*, at two neighbouring rebonded atoms at a step's foot (Si–GeH₃ and Si–H)", "note": "Its own record lists a doubt. In one of its states a bare dimer is flat, and the methods disagree on what that costs.", "r²SCAN+rVV10": -0.83, "HSE06-D3(BJ)": -0.83, "rev-vdW-DF2": -0.64, "RPBE": -0.47}, {"member": "Ge₂H₅* → GeH₂* + GeH₃*, at two neighbouring rebonded atoms at a step's foot (Si–Ge₂H₅ and Si–H)", "note": "Its own record lists a doubt. In one of its states a bare dimer is flat, and the methods disagree on what that costs. The program warned of one of its states in rev-vdW-DF2 and RPBE.", "r²SCAN+rVV10": -0.87, "HSE06-D3(BJ)": -0.78, "rev-vdW-DF2": -0.61, "RPBE": -0.56}, {"member": "PH₂* → PH* + H*, at two neighbouring rebonded atoms at a step's foot (Si–PH₂ and Si–H)", "note": "Its own record lists a doubt. In one of its states a bare dimer is flat, and the methods disagree on what that costs. The program warned of one of its states in rev-vdW-DF2 and RPBE.", "r²SCAN+rVV10": -0.84, "HSE06-D3(BJ)": -0.84, "rev-vdW-DF2": -0.66, "RPBE": -0.51}, {"member": "SiH₂CH₃* → SiH(CH₃)* + H*, at two neighbouring rebonded atoms at a step's foot (Si–SiH₂CH₃ and Si–H)", "note": "Its value was withheld."}, {"member": "SiH₂CH₃* → SiH₂* + CH₃*, at two neighbouring rebonded atoms at a step's foot (Si–SiH₂CH₃ and Si–H)", "note": "Its own record lists a doubt. In one of its states a bare dimer is flat, and the methods disagree on what that costs.", "r²SCAN+rVV10": -0.73, "HSE06-D3(BJ)": -0.79, "rev-vdW-DF2": -0.69, "RPBE": -0.54}, {"member": "SiH₃* → SiH₂* + H*, at two neighbouring rebonded atoms at a step's foot (Si–SiH₃ and Si–H)", "note": "Its own record lists a doubt. In one of its states a bare dimer is flat, and the methods disagree on what that costs. In HSE06-D3(BJ) another of its products lies lower.", "r²SCAN+rVV10": -0.77, "HSE06-D3(BJ)": -0.7, "rev-vdW-DF2": -0.57, "RPBE": -0.59}], "agreement": {"margin": 0.03, "all methods but RPBE": {"on_each_member's_sign": {"agree": 5, "disagree": 0}, "on_each_pair's_order": {"agree": 3, "disagree": 4, "too_close_to_tell": 3}}, "all methods": {"on_each_member's_sign": {"agree": 5, "disagree": 0}, "on_each_pair's_order": {"agree": 0, "disagree": 7, "too_close_to_tell": 3}}, "HSE06-D3(BJ) against r²SCAN+rVV10": {"on_each_member's_sign": {"agree": 5, "disagree": 0}, "on_each_pair's_order": {"agree": 5, "disagree": 2, "too_close_to_tell": 3}, "mean_difference": 0.02, "mean_absolute_difference_as_percent_of_the_mean_size": 5.4, "mean_absolute_difference_in_changes_between_members_as_percent_of_their_mean_size": 105.7}, "rev-vdW-DF2 against r²SCAN+rVV10": {"on_each_member's_sign": {"agree": 5, "disagree": 0}, "on_each_pair's_order": {"agree": 3, "disagree": 3, "too_close_to_tell": 4}, "mean_difference": 0.174, "mean_absolute_difference_as_percent_of_the_mean_size": 21.5, "mean_absolute_difference_in_changes_between_members_as_percent_of_their_mean_size": 131.4}, "RPBE against r²SCAN+rVV10": {"on_each_member's_sign": {"agree": 5, "disagree": 0}, "on_each_pair's_order": {"agree": 2, "disagree": 3, "too_close_to_tell": 5}, "mean_difference": 0.274, "mean_absolute_difference_as_percent_of_the_mean_size": 33.9, "mean_absolute_difference_in_changes_between_members_as_percent_of_their_mean_size": 142.9}}}]}